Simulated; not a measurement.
{"material": "amorphous Mo₄₇N₃₃Ti₂₀", "nominal_atomic_percent": {"Mo": 47.0, "N": 33.0, "Ti": 20.0}, "how_its_cells_were_made": "The learned potential PET-MAD-S 1.6 cooled 6 melts of about 100 atoms (starting temperature 3200 to 3500 K) at 75 to 230 K/ps, with its pressure corrected to DFT's, to 45% of their starting temperature, and then to 300 K in a few ps. VASP, in r²SCAN at one k-point, without spin, then relaxed each glass's atoms and volume at 0 K. Springs keep nitrogen atoms from pairing while a cell is hot, so a real melt might lose that nitrogen as gas. So fast a quench leaves more disorder than a real glass has, and the composition may really crystallise or unmix.", "cell": "Number 4 of 6. One cell's values scatter about the glass's.", "atoms_in_the_cell": {"Mo": 48, "N": 34, "Ti": 20}, "structure": {"method": "A learned potential's quench, relaxed in r²SCAN by VASP.", "cubic_cell_side_angstrom": 10.958, "positions_angstrom": {"Mo": [[4.93, 2.32, 2.89], [5.78, 0.41, 4.94], [3.22, 0.36, 3.34], [6.29, 4.43, 7.64], [5.36, 0.23, 8.71], [4.41, 3.06, 9.36], [10.56, 10.6, 10.25], [2.81, 6.03, 9.22], [8.38, 5.8, 0.87], [7.55, 1.93, 7.37], [6.84, 7.21, 9.21], [9.17, 4.96, 4.19], [8.97, 0.81, 5.39], [5.73, 5.26, 10.52], [9.05, 8.09, 10.77], [1.81, 8.94, 9.37], [8.57, 7.13, 3.08], [3.82, 10.15, 0.12], [0.18, 5.11, 1.84], [6.58, 9.46, 10.71], [4.4, 7.5, 10.7], [6.01, 10.57, 2.28], [2.03, 7.32, 0.64], [6.3, 7.35, 1.72], [9.5, 3.53, 0.59], [3.06, 1.78, 0.76], [9.83, 3.31, 6.33], [5.2, 6.54, 7.01], [4.47, 8.76, 8.33], [8.46, 0.84, 1.17], [8.52, 5.29, 9.12], [1.31, 9.15, 4.12], [4.61, 2.14, 6.82], [2.02, 7.35, 7.02], [2.53, 4.6, 0.46], [0.3, 5.3, 7.65], [4.3, 4.12, 5.0], [10.03, 3.03, 9.0], [3.16, 4.54, 7.21], [1.58, 3.36, 9.4], [1.15, 9.89, 6.75], [10.76, 7.63, 1.81], [6.38, 5.87, 4.34], [9.68, 2.76, 3.06], [7.12, 3.44, 5.23], [0.02, 5.64, 10.22], [7.5, 2.95, 9.76], [0.42, 1.81, 0.52]], "N": [[6.7, 1.48, 2.08], [4.73, 9.96, 3.88], [5.45, 2.41, 4.86], [8.65, 10.08, 0.1], [0.98, 6.97, 8.89], [1.75, 8.34, 2.33], [2.86, 10.1, 7.89], [5.85, 3.26, 10.88], [10.84, 1.68, 5.74], [2.0, 10.92, 5.05], [7.49, 10.15, 5.06], [2.94, 5.06, 3.87], [3.93, 8.06, 6.37], [4.91, 7.14, 3.35], [9.34, 0.77, 3.21], [0.05, 9.79, 8.43], [0.28, 8.83, 0.13], [6.05, 0.72, 6.92], [4.07, 1.05, 10.1], [10.14, 5.43, 5.89], [2.83, 2.55, 7.84], [1.47, 7.11, 5.0], [10.15, 8.43, 3.67], [6.66, 7.34, 5.8], [3.67, 3.46, 1.77], [6.62, 9.45, 8.62], [9.13, 8.07, 6.72], [0.22, 4.07, 3.57], [8.65, 0.08, 7.29], [6.38, 5.35, 1.56], [7.3, 8.84, 2.74], [1.59, 1.24, 2.22], [0.46, 1.47, 9.37], [5.12, 8.99, 1.1]], "Ti": [[8.08, 0.07, 9.22], [10.22, 7.93, 8.34], [8.18, 6.22, 6.54], [3.43, 6.86, 4.76], [2.4, 0.78, 8.9], [1.49, 10.2, 1.34], [5.84, 1.3, 0.2], [3.72, 8.65, 2.56], [0.4, 0.73, 3.86], [1.85, 1.93, 6.03], [6.93, 3.47, 1.66], [10.48, 0.75, 7.65], [7.58, 9.18, 6.81], [8.76, 9.87, 3.52], [4.28, 5.4, 2.35], [2.06, 3.28, 3.03], [6.15, 8.59, 4.33], [10.51, 7.45, 5.42], [1.24, 5.09, 5.05], [3.68, 10.01, 5.83]]}}, "density": {"method": "The volume that VASP's r²SCAN gave after the learned potential's quench.", "known_error": "Against 31 measured amorphous metals it was 3% high on average, and its root-mean-square error in a change was 9%.", "g_per_cm3": 7.62}, "resistivity": {"method": "Calculated by the Kubo–Greenwood formula, in r²SCAN without spin, by our plane-wave PAW DFT code, at 500 eV on a shifted 3×3×3 mesh. The formula's delta function is broadened to a half-width of 0.1 eV at 1/e of its height. The conductivity is averaged over the axes. The structure is VASP's relaxed one, with no thermal motion, so the temperature enters only by the Fermi function. Spin–orbit coupling, localisation beyond the cell, and a real sample's impurities, voids and surfaces are left out.", "known_error": "It narrowly missed our bar on 93 measured amorphous metals with under 40% of Mn, Fe and Co. It was about 10% low on average, and the root-mean-square error of the logarithm was 26% (32% among films), against 53% for one constant. By a split made afterwards, the 71 that are based on transition metals give 21% against 28%, with 83% of clearly different pairs in the right order, where our bar is 85%. All ten that measure over 300 µΩ cm came out at 0.4 to 0.7 of that. Only one of the 93 held nitrogen, and none was a boride or phosphide of an early transition metal.", "cautions": ["Some of these results are doubtful; see the notes after them."], "at_300_k_microohm_cm": 220.0, "at_other_broadenings_microohm_cm": {"0.05 eV": 239.0, "0.2 eV": 204.0, "0.4 eV": 183.0}, "notes_on_the_results": {"cautions": ["In this cell, the program found no broadening at which the conductivity is level at 300 K.", "The ten checked alloys that were calculated at over 200 µΩ cm came out at 0.5 to 1.4 of their measured values, and mostly too low."]}}, "density_of_states": {"method": "Our sums over the same levels, in r²SCAN without spin, by our plane-wave PAW DFT code, each broadened by exp(−x²/s²) with s = 0.15 eV, and counting both spins.", "known_error": "It wasn't checked against measurements. A measured Sommerfeld coefficient is larger than the bare one, by the electrons' coupling to vibrations and spins.", "at_the_fermi_level_per_ev_and_atom": 0.49}, "run_times": ["r²SCAN ground state and Kubo–Greenwood sums in our DFT code (102 atoms): 194 s on 16 vCPUs (AMD EPYC)."]}